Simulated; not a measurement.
{"formula": "ErCrO4", "space_group": "I4_122", "property": "vacancy", "of": {"defect": "Er vacancy", "charge": 0}, "method": {"name": "r²SCAN+U (U = 1 eV on Cr) supercell, relaxed in a fixed cell", "program": "our DFT code", "known_error": ""}, "notes": ["Only the neutral defect was calculated, though in a crystal with a gap a charged one may cost less.", "The remaining notes are on the crystal's structure and ground state.", "Er is calculated as trivalent, with its 4f electrons held in the core, so their moment and levels are left out. Its PAW file is pslibrary's, regenerated with an added f projector that was set by agreement with VASP.", "r²SCAN+U can choose the wrong magnetic order, or give one to a crystal that really has none.", "With a U, an order of the d orbitals can distort a crystal far more than it really does."], "structure": {"cell": {"a": 7.046, "c": 6.193}, "sites": [["Er", "4a", 0, 0, 0], ["Cr", "4b", 0, 0, 0.5], ["O", "16g", 0.0048, 0.6841, 0.9256]], "relaxed_in": "r²SCAN+U (U = 1 eV on Cr)", "starting_structure": "a measured one from the Crystallography Open Database"}, "values": {"formation_energy_with_its_atom_put_in_its_element_eV": null, "element_as": null, "change_of_net_moment_without_4f_moments_muB": null}, "ground_state": {"method": "r²SCAN+U", "program": "our DFT code", "energy_above_hull_meV_per_atom": 0, "magnetic_order_without_4f_moments": "ferromagnetic"}, "notes_on_the_results": {"notes": ["Its energy isn't settled. It changes the moments of atoms over 5.1 Å away by up to 0.6 μB, so the supercell has left the crystal's magnetic state. It changes how the orbitals are filled over 5.1 Å away, so the supercell has left the crystal's state. In a supercell of 72 atoms that repeats every 10.0 Å, the calculation gave 10.01 eV for the vacancy, against hcp Er (space group P6_3/mmc; taken without spin, though weak 5d moments would lower that metal by about 20 meV per atom in r²SCAN with 4f frozen). The cell's net moment changed by −3.00 μB. A lone vacancy's energy in this crystal may be very different, so nothing here counts as a value. A learned potential (PET-OMat) gave DFT its first guess. Four further starting structures for DFT had a new bond between two of the vacancy's anions, or one anion moved into the empty site. Those gave no clearly lower form.", "The remaining notes are on the crystal's structure and ground state.", "The crystal's structure is within 0.1 Å of space group I4_1/amd.", "The crystal's relaxation began in space group I4_1/amd with 12 atoms in the primitive cell, and didn't keep that symmetry.", "In our tests on oxides of tetravalent or pentavalent Cr, so narrow a gap in r²SCAN with a U was typically a quarter of HSE06's. So it may be several times too narrow, though the only one that we could set against measurement was too wide."]}, "run_times": {"this_property": ["The learned potential PET-OMat, relaxations of a supercell with a vacancy (71 atoms, 1 defect position): 2.2 min on 16 vCPUs (AMD EPYC).", "Our DFT code, r²SCAN+U relaxation in a fixed cell, 20 runs (16 k-points, spin-polarised): from 3.8 min (72 atoms, 7 steps) to 25 min (71 atoms, 27 steps) on 16 vCPUs, summing to 3.5 h.", "Our DFT code, r²SCAN+U single point (12 atoms, 96 k-points, spin-polarised): 32 s on 4 vCPUs (Intel Xeon).", "Our DFT code, r²SCAN+U single point, 4 runs (spin-polarised): from 30 s (12 atoms, 288 k-points) to 5.2 min (71 atoms, 48 k-points) on 16 vCPUs, summing to 12 min.", "Together these used 60 vCPU-hours.", "Its runs, timed or not, include those on the perfect crystal, but not any shared ones behind its element's energy."]}}